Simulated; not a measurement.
{"formula": "La2Rh3PdSi4", "space_group": "P-4m2", "property": "optical response and colour of a metal", "method": {"name": "r²SCAN", "program": "dft", "known_error": "In our tests on 21 metals, its reflectance near 633 nm missed the measured one by 4 percentage points in the median, but by 19 to 28 in copper, TiN and AuAl₂, and in an earlier test by 38 in VN."}, "notes": ["The spectrum is that of independent particles, without local fields or spin–orbit coupling. The free electrons' damping isn't calculated, but taken as 0.1 eV. The transitions between bands are smeared by 0.1 eV, and their lifetimes, which would smooth peaks and dips, are left out.", "A reflectance is a flat surface's at normal incidence, and the colour is that of its mirror reflection in daylight. They and ε are means over polarisations. The film is free-standing and has that mean ε, and the sunlight is AM1.5G. The sphere is far smaller than the wavelength, and a value for a range is a mean over photon energy.", "r²SCAN misplaces the f levels of La, so the transitions from or to them are unreliable.", "The lowest plasmon is taken as the first energy at which ε₁ rises through zero with an ε₂ under 2, or under 5 if that zero is sharp. The strongest peak of energy loss can lie far higher. Over 8 eV ε₁ often grazes zero, so the plasmon can be many eV wide, and another zero could have counted. Its energy hasn't been tested against measurement."], "values": {"unscreened_plasma_energy_of_free_electrons_eV": 3.96, "least_unscreened_plasma_energy_over_polarisations_eV": 2.38, "polarisation_of_plasmon_and_onset": "across c", "lowest_plasmon_eV": 15.77, "interband_onset_eV": null, "reflectance_percent": {"450 nm": 41, "550 nm": 44, "633 nm": 53, "650 nm": 53}, "permittivity_at_633_nm": {"ε1": -3.3, "ε2": 13}, "interband_ε2": {"0.5 eV": 70, "0.75 eV": 57, "1 eV": 38, "1.25 eV": 24, "1.5 eV": 15, "2 eV": 12, "3 eV": 10, "5 eV": 8.2}, "plasmonic_quality_−ε1/ε2_at_633_nm": 0.26, "colour_CIELAB": {"L*": 73, "a*": 6, "b*": 6, "C*": 9}, "sunlight_absorbed_by_an_opaque_piece_percent": 41, "daylight_through_a_10_nm_film_percent": 39, "width_of_hyperbolic_range_eV": 0.0, "absorption_of_a_small_sphere_in_water_um2_per_um3": {"400 to 700 nm": 22, "700 to 1350 nm": 6.6}, "mean_interband_ε2_from_800_to_2500_nm": 39}, "structure": {"cell": {"a": 4.229, "c": 9.932}, "sites": [["La", "2g", 0, 0.5, 0.2579], ["Rh", "1a", 0, 0, 0], ["Rh", "2g", 0, 0.5, 0.6237], ["Pd", "1b", 0.5, 0.5, 0], ["Si", "1c", 0.5, 0.5, 0.5], ["Si", "1d", 0, 0, 0.5], ["Si", "2g", 0, 0.5, 0.8697]], "relaxed_in": "r²SCAN", "starting_structure": "a calculated one from the Alexandria database"}, "ground_state": {"method": "r²SCAN", "program": "dft", "energy_above_hull_meV_per_atom": 63, "magnetic_order": "none"}, "notes_on_the_results": {"notes": ["The free electrons' plasma energy is 3.96 eV (4.5 across c and 2.4 along c). The plasmon is given for light polarised across c, where the crystal conducts best. That polarisation's ε₁ first rises through zero at 2.46 eV, but with an ε₂ of 10 that is too damped to count as a plasmon. The lowest zero that is sharp, or has little loss, is the plasmon at 15.77 eV.", "For light polarised across c, the ε₂ of the transitions between bands is already over 1 at 0.3 eV, the lowest energy that is looked at, so no onset is given. A clear window, in which it stays under 1 just above the plasmon, is looked for only where the plasmon lies under 5 eV.", "At 633 nm, depending on the polarisation, it reflects 51% across c and 57% along c, a contrast of 5 points by the unrounded values.", "The absorption of a small sphere of it in water has no strong, clear peak between 0.5 and 5 eV, but rises to 47 μm² per μm³ by 5 eV. The sphere's plasmon needs ε₁ near −3.5 and a small ε₂.", "From 6.52 eV to 7.26 eV, ε₁ is negative for one polarisation and positive for another, and that is the widest of several such stretches. But to count as hyperbolic it has to be larger in size than ε₂ in both, and no such range is 0.05 eV wide. Within that stretch it comes nearest at 6.72 eV, where ε is 1.1 + 7.8i across c and −0.76 + 6.6i along c."]}, "run_times": {"this_property": ["r²SCAN single point with independent-particle optics (10 atoms, 300 k-points, 75-point k-mesh for the optics, 154 bands, k·p interpolation between the k-points): 83 s on 4 vCPUs (AMD EPYC)."]}}